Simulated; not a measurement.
{"formula": "HfO2", "space_group": "Pnma", "property": "point defect", "of": {"defect": "Hf vacancy"}, "method": {"name": "r²SCAN supercell at one k-point, searched from several starting structures in PBEsol, corrected for its size, and set against HSE06's band edges", "program": "VASP 6.6.1, with our DFT code for the band edges and the permittivity, and pydefect 0.10.1 for the correction", "known_error": "This sort of defect wasn't checked systematically, but donors' levels deeper than 0.1 eV were 0.4 eV from measured ones on average, and anion vacancies' 0.6 eV, and localised holes were up to 0.8 eV too deep; formation energies were 0.5 eV off for Schottky and Frenkel pairs, nearly all in halides, and a like calculation of neutral oxygen vacancies was 0.8 eV off."}, "notes": ["Charges from +2 to −4 were calculated, in a supercell of 96 atoms whose images lie 10.8 Å apart. There, at one mean-value k-point, away from Γ, VASP relaxed 67 defect structures with PBEsol, and then, with r²SCAN, the best at each charge that the defect held. A relaxation stops, often at its first step in the second functional, once it is predicted to gain under 4 meV more in the first or 8 meV in the second, and that gain is counted. One that runs out of steps may have up to 50 meV left. The size correction (after Kumagai and Oba) uses a static permittivity of 25 to 27 by axis.", "At a charge of −2 or above, the vacancy's holes can bond the anions around it in many ways. So further starting structures brought those anions together, or moved one towards the empty site. The most promising new structures, if any, were also relaxed in r²SCAN, and count where it finds them clearly lower. A still lower one isn't ruled out.", "The remaining notes are on the crystal's structure and ground state.", "The gap in r²SCAN is typically 20 to 30% too narrow, by our tests."], "caution": "Some of these results are doubtful; see the notes after them.", "structure": {"cell": {"a": 5.541, "b": 3.317, "c": 6.468}, "sites": [["Hf", "4c", 0.2479, 0.25, 0.109], ["O", "4c", 0.3602, 0.25, 0.4244], ["O", "4c", 0.4775, 0.25, 0.8404]], "relaxed_in": "r²SCAN", "starting_structure": "a calculated one from the Materials Project"}, "values": {"host_band_gap_eV": 4.98, "stable_charges": null, "transition_levels": [{"charges": "-1/-2", "above_valence_band_eV": null, "below_conduction_band_eV": null}, {"charges": "-2/-3", "above_valence_band_eV": null, "below_conduction_band_eV": null}, {"charges": "-3/-4", "above_valence_band_eV": 2.08, "below_conduction_band_eV": 2.89, "kind": "hole localised at the defect"}], "formation_energy_with_fermi_level_at_valence_band_top_eV": {"+2": 5.29, "0": 6.66, "-1": null, "-2": 8.64, "-3": 10.37, "-4": 12.46}, "formation_energy_with_fermi_level_in_mid_gap_eV": 2.5, "growth_for_these_energies": {"favours_the_defect": "most", "chemical_potentials_from_elements_at_0_K_eV": {"Hf": -8.86}, "in_equilibrium_with": ["O₂ gas at 1000 K and 1 bar"]}, "opposite_growth": {"chemical_potentials_from_elements_at_0_K_eV": {"Hf": -0.12}, "in_equilibrium_with": ["solid Hf₃O (structure by analogy)"], "adds_to_formation_energy_eV": 8.73}, "unpaired_electrons": {"-2": 0, "-3": 1, "-4": 0}, "capture_of_a_carrier": {"charge_before": -3, "captures": "electron", "zero_phonon_line_eV": 2.89, "relaxation_energy_eV": 1.06, "mean_phonon_energy_meV": 50, "huang_rhys_factor": 21.2, "classical_barrier_to_nonradiative_capture_eV": 0.8, "emission_peak_if_radiative_eV": 1.84, "emission_width_at_300_K_eV": 0.63}}, "ground_state": {"method": "r²SCAN", "program": "our DFT code", "energy_above_hull_meV_per_atom": 116, "magnetic_order": "none"}, "notes_on_the_results": {"notes": ["Aligned by the mean electrostatic potential, HSE06's valence-band top lies 0.70 eV below r²SCAN's, and its conduction-band bottom 0.35 eV above r²SCAN's, whose gap is 3.93 eV with the supercell's settings. These values leave out spin–orbit coupling, which narrows the ground state's gap by 0.05 eV. Unless it is said below, a deep level stays put while those edges move, so its depth changes by that edge's shift.", "The level (−1/−2) isn't settled: at a charge of −1, its hole might trap itself in so polar a crystal, and no distortion that would trap it was calculated. Whatever that state's energy, the charges 0 and −2 cross 0.99 eV above the valence-band top and 3.99 eV below the conduction-band bottom. The level (−2/−3) isn't settled, since if the localised hole comes out too deep, it comes out too near the valence band. The crossing (−2/−4) doesn't depend on that, and lies 1.91 eV above the valence-band top. At the level (−3/−4) the hole is localised on a single O (one with 4 Hf neighbours). Its energy is taken from the orbital that it empties, in the distorted cell with that orbital filled, since r²SCAN would spread it out, and moves with the valence-band top from r²SCAN to HSE06.", "At a charge of −4, its 9 nearest O (at first 2.13 to 2.56 Å away) move by 0.1 to 0.3 Å outwards. At a charge of −2, its 9 nearest O (at first 2.13 to 2.56 Å away) move by up to 0.4 Å outwards and 0.3 Å inwards, and two O have formed a bond of 1.49 Å. At a charge of 0, one O atom nearby moves 1.8 Å towards the site, and then has 2 O at 1.47 Å. At a charge of +2, one O atom nearby moves 1.9 Å, into the empty site, and then has 2 O at 1.37 to 1.47 Å, and 4 atoms have between them formed 3 O–O bonds of 1.37 to 1.55 Å. At a charge of −3 the defect has the localised hole. 75% of its orbital is on one O. The O's 4 bonds to Hf, of 2.16 to 2.55 Å, change by between −0.13 and +0.27 Å. The O moves 0.23 Å relative to those neighbours.", "At a charge of −3 the defect can capture an electron from the conduction-band bottom, which frees 2.89 eV. The atoms then move, by 3.0 amu^½ Å in mass-weighted distance, and give 1.06 eV to phonons, so the emission peaks at 1.84 eV. Of that relaxation, 0.28 eV is the correction for the cell's size, mostly for the ions' polarisation beyond it. The motion and its forces are only those within the cell. By the forces that set off that motion, the phonons' mean energy is 50 meV, and so the Huang–Rhys factor is 21. That makes the band 0.54 eV wide at half its height in the cold, and 0.63 eV at 300 K. The two states' parabolas cross 0.80 eV up, which is the classical barrier to capture without light. Any error in HSE06's gap passes into these energies. Stiff modes rule the phonons' mean energy, so the Huang–Rhys factor is a lower bound. In our tests in GaN, this method's emission peaks were 0.15 to 0.9 eV too low.", "These further numbers aren't settled. States at a charge of +1 and −1 aren't counted, since this method can't put a further, loosely held hole on the same footing as the trapped first one. If they are counted, then by r²SCAN's own states, at +2, +1, 0, −1, −2, −3 and −4, without the trapped one, (+2/+1) lies 0.52 eV above the valence-band top, (+1/−1) lies 0.83 eV above the valence-band top and (−1/−2) lies 1.16 eV above the valence-band top.", "By this method a hole also traps itself in the perfect crystal, by 0.35 eV, so no more than the rest of its depth binds it to the defect. Whether a charge more positive than −1 is stable isn't known, since that turns on an energy that this method can't give.", "These numbers aren't settled, and are only for information. The charges that came out stable are +2, 0, −2, −3 and −4. With the Fermi level at the valence-band top, the formation energy came out at 8.55 eV or less at a charge of −1. A bound isn't a run's energy, but that of the next charge with a weakly bound carrier added. Counted from the valence-band top, the runs put the level (+2/0) at 0.68 eV, the level (0/−2) at 0.99 eV and the level (−2/−3) at 1.73 eV.", "O₂ is taken as no richer than at 1000 K and 1 bar, and all else is at 0 K. With the Fermi level less than 1.86 eV below the conduction-band bottom its energy is below zero, so it would form until it had pushed the Fermi level back.", "The size correction reaches 2.1 eV, so the energy at a charge of −4 is less sure. The charge −3 is stable by only 0.18 eV, which is within this method's error, so it may not be stable at all. Only the nearest neighbours are listed, so longer bonds may be left out. HSE06 often makes so wide a gap too narrow, by a few tenths of an eV or, in the widest, by over 2 eV, so levels may lie further from one edge or both than is given, and one just inside the true gap may be missed. The edges' error also passes into the formation energies of charged states, and of those with a shallow or localised carrier.", "The remaining notes are on the crystal's structure and ground state.", "The crystal lies 116 meV per atom above another structure of this formula, a measured one (COD 1528988) in space group P2_1/c."]}, "run_times": {"this_property": ["Our DFT code, r²SCAN single point (12 atoms, 72 k-points): 4 s on 4 vCPUs (Intel Xeon 6975P-C).", "Our DFT code, HSE06 single point (12 atoms, 54 k-points): 21 s on 16 vCPUs (AMD EPYC).", "Our DFT code, r²SCAN single point with band energies (12 atoms, 250 k-points, bands at 4 k-points): 8 s on 4 vCPUs (AMD EPYC 9R45).", "Our DFT code, r²SCAN DFPT Γ-point phonons, permittivity and Born charges with their ground state (12 atoms, 72 k-points, further k-points of its own for the field's response): 21 s on 16 vCPUs (AMD EPYC).", "pydefect, finite-size charge corrections, 64 runs: 2 to 5 s each on 4 vCPUs, summing to 2.9 min.", "Its runs, timed or not, include those on the perfect crystal, and any on an element, but not those behind its hull of competing phases."]}}